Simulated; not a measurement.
{"formula": "RbClO2", "space_group": "Cmcm", "property": "effective masses", "method": {"name": "r²SCAN without spin–orbit coupling or phonons, as the bare bands' conductivity masses, averaged over each edge's carriers at 300 K", "program": "The DFT code and BoltzTraP2 26.3.1", "known_error": "In our tests against HSE06 with spin–orbit coupling, r²SCAN's mean masses were 8% off for the electrons of 12 semiconductors and 13% off for the holes of nine, which were mostly too light."}, "notes": ["A carrier's mass is the harmonic mean over directions.", "The distance to the next band is the least at one k-point, among the states within 0.1 eV of the edge.", "Coordinates of k are in the reciprocal axes of the conventional cell.", "The remaining notes are on the crystal's structure and ground state.", "The gap in r²SCAN is typically 20 to 30% too narrow, by our tests."], "values": {"electron_mass_mₑ": 1.3, "electron_masses_by_direction_mₑ": {"along a": 0.76, "along b": 1.2, "along c": 5.7}, "electron_density_of_states_mass_mₑ": 1.9, "effective_density_of_conduction_states_at_300_K_per_cm3": 6.3e+19, "conduction_bottom_at": "zone-boundary point k = (0, 1, 0)", "distance_to_the_next_conduction_band_eV": 0.0, "hole_mass_mₑ": 2.2, "hole_masses_by_direction_mₑ": {"along a": 1.8, "along b": 2.2, "along c": 2.8}, "hole_density_of_states_mass_mₑ": 2.1, "effective_density_of_valence_states_at_300_K_per_cm3": 7.7e+19, "valence_top_at": "Γ", "distance_to_the_next_valence_band_eV": 0.17}, "structure": {"cell": {"a": 6.351, "b": 6.46, "c": 7.811}, "sites": [["Rb", "4a", 0, 0, 0], ["Cl", "4c", 0, 0.4664, 0.25], ["O", "8g", 0.2011, 0.3242, 0.25]], "relaxed_in": "r²SCAN", "starting_structure": "a calculated one from the Materials Project"}, "ground_state": {"method": "r²SCAN", "program": "dft", "energy_above_hull_meV_per_atom": 357, "magnetic_order": "none"}, "run_times": {"this_property": ["r²SCAN single point with band energies, 2 runs (8 atoms, 75 k-points): 8 s (bands at 15 k-points) and 10 s (bands at 80 k-points) on 4 vCPUs (AMD EPYC).", "r²SCAN single point with band energies, 4 runs (8 atoms, 75 k-points): from 7 s (bands at 283 k-points) to 8 s (bands at 320 k-points) on 16 vCPUs (AMD EPYC), summing to 29 s.", "BoltzTraP2, band interpolation and Boltzmann transport (8 atoms, 6 bands, 596 irreducible k-points): 28 s on 4 vCPUs (AMD EPYC).", "Together these used 11 vCPU-minutes."]}}